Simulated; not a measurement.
{"formula": "K8As2Po", "space_group": "Immm", "property": "electric field gradients and quadrupole couplings", "method": {"name": "r²SCAN+rVV10", "program": "dft", "known_error": "In our tests on 74 crystals, 83 quadrupole couplings of various elements lay typically 10% from the measured ones, and within 25% four times in five, though small ones can be far off."}, "notes": ["The gradients are for atoms at rest. Vzz is the tensor's principal value of largest size. A coupling is the size of eQVzz/h, for the isotope's tabulated quadrupole moment Q (Stone, IAEA, INDC(NDS)-0833, 2021). A site's number counts its element's sites in the structure's order.", "Spin–orbit coupling is left out, which can move the gradients at and beside Po. In our tests it moved some heavy elements' by next to nothing, and Bi's in Bi₂Se₃ by over half.", "We haven't compared a gradient at Po with measurement, so the known error doesn't cover it.", "The remaining notes are on the crystal's structure and ground state.", "Nearly all the compounds of Po from which the hull is built are copies of like elements' compounds, so a missing competing phase is likelier than usual."], "caution": "Some of these results are doubtful; see the notes after them.", "structure": {"cell": {"a": 5.556, "b": 8.421, "c": 16.903}, "sites": [["K", "4g", 0, 0.3001, 0], ["K", "4i", 0, 0, 0.1699], ["K", "8l", 0, 0.2245, 0.3378], ["As", "4j", 0.5, 0, 0.3181], ["Po", "2b", 0, 0.5, 0.5]], "relaxed_in": "r²SCAN+rVV10", "starting_structure": "a guess, made by putting other elements into another crystal's structure, with its cell estimated from like compounds, by learned potentials and a fit to DFT's volumes"}, "values": {"sites": {"K1": {"Vzz_1e21_V_per_m2": -2.14, "asymmetry": 0.14, "isotope": "39K", "quadrupole_coupling_size_MHz": 3.12, "highest_NQR_line_MHz": 1.56}, "K2": {"Vzz_1e21_V_per_m2": 1.17, "asymmetry": 0.91, "isotope": "39K", "quadrupole_coupling_size_MHz": 1.7, "highest_NQR_line_MHz": 0.96}, "K3": {"Vzz_1e21_V_per_m2": 1.56, "asymmetry": 0.24, "isotope": "39K", "quadrupole_coupling_size_MHz": 2.28, "highest_NQR_line_MHz": 1.15}, "As": {"Vzz_1e21_V_per_m2": -4.17, "asymmetry": 0.16, "Vzz_axis": "along a", "isotope": "75As", "quadrupole_coupling_size_MHz": 31.4, "highest_NQR_line_MHz": 15.8}, "Po": {"Vzz_1e21_V_per_m2": 14.7, "asymmetry": 0.25}}}, "ground_state": {"method": "r²SCAN+rVV10", "program": "dft", "energy_above_hull_meV_per_atom": 1, "magnetic_order": "none"}, "notes_on_the_results": {"notes": ["By Löwdin's projections, As's p orbital along the axis of Vzz holds 1.63 electrons, and the two across it 1.59 each on average. These counts move charge from anions to cations, so they compare only between sites with like neighbours, and to about 0.03 electron. In our tests an imbalance of under 0.2 electron followed the gradient poorly.", "Where the asymmetry is near 1, Vzz's sign and axis say little.", "The remaining notes are on the crystal's structure and ground state.", "Spin–orbit coupling narrows the gap in r²SCAN+rVV10 little, if at all. In our tests on such compounds of Pb, Bi or Po, that gap was typically 20 to 30% narrower than HSE06's, which may itself be too wide."]}, "run_times": {"this_property": ["r²SCAN+rVV10 single point with electric field gradients (11 atoms, 120 k-points): 59 s on 4 vCPUs (Intel Xeon).", "r²SCAN+rVV10 single point (11 atoms, 120 k-points): 82 s on 4 vCPUs (Intel Xeon).", "Together these used 9.4 vCPU-minutes."]}}